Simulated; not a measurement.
{"formula": "TiPdZn", "space_group": "P4/nmm", "property": "relaxed structure and formation energy", "method": {"name": "r²SCAN", "program": "dft", "known_error": "On alloys and other crystals with few anions or none in our tests, it missed measured formation enthalpies by 0.05 eV per atom and volumes by 1.5% on average. Its competing phases and elements may have used any of our builds. Put on one zero, their energies agreed within 0.13 meV per atom in nine of ten, but about one magnetic run in fifty ended in another state."}, "notes": ["A learned potential took the relaxation's first steps, and DFT finished it. No distortion of lower symmetry was looked for, except any that an order of spins or orbitals brings, so the crystal may be unstable against one.", "The hull is built from a list of measured and predicted phases of these elements, in the same method. Most of those were relaxed by a learned potential and then loosely by DFT, which in a few left the potential's cell as it was.", "In our tests the cohesive energies of 22 transition metals missed by 0.4 eV per atom on average, and a compound carries its elements' errors in proportion.", "The states at the Fermi level are averaged over about 0.1 eV.", "The formation energy is relative to ω-Ti (lower in r²SCAN than its usual form), fcc Pd (ferromagnetic in r²SCAN, unlike the real metal; the moments lower that metal by about 10 meV per Pd atom) and hcp Zn."], "caution": "Some of these results are doubtful; see the notes after them.", "structure": {"origin_choice": 2, "cell": {"a": 3.139, "c": 9.072}, "sites": [["Ti", "2c", 0.25, 0.25, 0.0945], ["Pd", "2c", 0.25, 0.25, 0.7368], ["Zn", "2c", 0.25, 0.25, 0.4236]], "relaxed_in": "r²SCAN", "before_relaxation": {"source": "a calculated one from the Open Quantum Materials Database", "space_group": "P4/nmm", "origin_choice": 2, "cell": {"a": 3.145, "c": 9.208}, "sites": [["Ti", "2c", 0.25, 0.25, 0.0913], ["Pd", "2c", 0.25, 0.25, 0.7425], ["Zn", "2c", 0.25, 0.25, 0.4218]]}}, "values": {"formation_energy_eV_per_atom": -0.475, "energy_above_hull_meV_per_atom": 49, "cohesive_energy_eV_per_atom": 3.89, "band_gap_eV": 0.0, "states_at_fermi_level_per_eV_per_atom": 0.52, "unenhanced_sommerfeld_coefficient_mJ_per_K2_per_mol_of_atoms": 1.23, "density_g_per_cm3": 8.16, "volume_Å3_per_atom": 14.9, "magnetic_order": "none", "dimensions_of_bonding": 3, "is_polar": false, "nearest_neighbours_Å": {"Zn–Zn": 2.62, "Pd–Zn": 2.65, "Ti–Pd": 2.7}, "neighbours": {"Ti": "5 Pd (4 at 2.70 and 1 at 3.24 Å), 8 Ti (4 at 2.80 and 4 at 3.14 Å) and 1 Zn at 2.99 Å", "Pd": "5 Zn (4 at 2.65 and 1 at 2.84 Å), 5 Ti (4 at 2.70 and 1 at 3.24 Å) and 4 Pd at 3.14 Å", "Zn": "4 Zn at 2.62 Å, 5 Pd (4 at 2.65 and 1 at 2.84 Å) and 1 Ti at 2.99 Å"}, "lowest_mixture_of_other_formulas": [{"formula": "TiPd2Zn", "space_group": "I4/mmm", "share_of_atoms": 0.667, "formation_energy_eV_per_atom": -0.634, "structure_is_from": "Alexandria"}, {"formula": "TiZn", "space_group": "P4/mmm", "share_of_atoms": 0.333, "formation_energy_eV_per_atom": -0.263, "structure_is_by_analogy": true}], "energy_above_that_mixture_meV_per_atom": 35}, "notes_on_the_results": {"notes": ["The crystal lies 49 meV per atom above another structure of this formula, one built by analogy with a form of TiPtAl, in space group P6_3/mmc. That structure has a formation energy of −0.524 eV per atom and 14.7 Å³ per atom, and is listed with 6 atoms in its primitive cell. On its own mesh of k-points, that structure's gap is zero in r²SCAN.", "No lower state came from starting with parallel or opposed spins."]}, "run_times": {"relaxation_and_ground_state": ["The learned potential PET-MAD, first guess at the structure, which DFT may not use (6 atoms): 11 s on 4 vCPUs (AMD EPYC).", "r²SCAN single point, 11 runs: from 7 s (6 atoms, 100 k-points, spin-polarised) to 45 s (12 atoms, 192 k-points, spin-polarised, light settings) on 4 vCPUs (Intel Xeon), summing to 3.5 min.", "r²SCAN single point (12 atoms, 192 k-points, spin-polarised, light settings): 6 s on 16 vCPUs (AMD EPYC).", "r²SCAN relaxation (6 atoms, 432 k-points, 7 steps): 24 s on 4 vCPUs (Intel Xeon).", "r²SCAN single point with band energies (6 atoms, 486 k-points, bands at 234 k-points): 24 s on 4 vCPUs (Intel Xeon).", "Together these used 19 vCPU-minutes."]}}